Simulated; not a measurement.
{"formula": "HfGeTe4", "space_group": "Cmc2_1", "property": "large polarons", "method": {"name": "r²SCAN+rVV10, by Fröhlich's model and Feynman's solution of it, from the band masses, the Born charges and the vibrations at Γ, with the response to a field in r²SCAN", "program": "dft", "known_error": "In our tests on six simple semiconductors and halides, the electrons' coupling lay within 20% of the value that follows from measurements in five (listed by Devreese, arXiv:cond-mat/0004497) and was half of it in CuCl (whose measured phonon we took from memory), and holes, edges of d or f bands and compounds of Pb, Bi or Po weren't tested."}, "notes": ["Spin–orbit coupling is left out. Where an edge is made of the levels of Hf or Te, other than s levels, it can change that carrier's mass severalfold, and the other values change with the mass.", "Masses are in electron masses, at the polar phonons' energy from each band edge, and α is the Fröhlich coupling. The model leaves out short-range forces, which can trap a carrier whatever its α.", "Here k is in the reciprocal vectors of the cell that is given.", "The remaining notes are on the crystal's structure and ground state.", "With spin–orbit coupling a gap in r²SCAN+rVV10 is usually too narrow, so it needn't be nearer the real one than the gap without."], "caution": "Some of these results are doubtful; see the notes after them.", "structure": {"cell": {"a": 3.996, "b": 16.154, "c": 11.028}, "sites": [["Hf", "4a", 0, 0.1531, 0], ["Ge", "4a", 0, 0.2716, 0.1893], ["Te", "4a", 0, 0.1208, 0.7276], ["Te", "4a", 0, 0.2231, 0.4237], ["Te", "4a", 0, 0.3982, 0.6869], ["Te", "4a", 0, 0.4805, 0.4696]], "relaxed_in": "r²SCAN+rVV10", "starting_structure": "a measured one from the Crystallography Open Database"}, "values": {"electron_frohlich_coupling": 0.253, "electron_polaron_binding_meV": 4.0, "electron_polaron_mass_m_e": 0.39, "hole_frohlich_coupling": 0.29, "hole_polaron_binding_meV": 4.6, "hole_polaron_mass_m_e": 0.4, "mean_longitudinal_polar_phonon_meV": 16}, "ground_state": {"method": "r²SCAN+rVV10", "program": "dft", "energy_above_hull_meV_per_atom": 0, "magnetic_order": "none"}, "notes_on_the_results": {"notes": ["ε∞ is 13.29 and ε₀ is 16.5, and 1/ε∞ − 1/ε₀, as a mean over directions, is 0.0141. The longitudinal polar modes that screen most lie between 7 and 23 meV. One mean stands for them only roughly.", "Electrons, at the zone-boundary point k = (0, 0, 0.5): the conductivity mass is 0.37, and α uses ⟨√m⟩² = 0.36, over 2 bands. Summed over the polar modes, α is 0.25, and with a mean phonon of 16 meV the length √(ħ/2mω) is 26.1 Å. The polaron is bound by 4.0 meV, and its mass is 0.39. By direction and band, the masses run from about 0.20 to 0.82 or more, so one mass stands for them only roughly. Another valley at the zone-boundary point k = (0, 1, 0), 0.07 eV further from the gap, is left out.", "Holes, at the zone-boundary point k = (0, 1, 0): the conductivity mass is 0.37, and α uses ⟨√m⟩² = 0.43. Summed over the polar modes, α is 0.29, and with a mean phonon of 16 meV the length √(ħ/2mω) is 23.5 Å. The polaron is bound by 4.6 meV, and its mass is 0.40. With the band's anisotropy, the coupling is taken to add to the polaron's mass as α = 0.34 would in a round band. By direction and band, the masses run from about 0.19 to 1.1 or more, so one mass stands for them only roughly.", "With so narrow a calculated gap, ε∞ and a light band's mass can be far off, and the polarons' values with them.", "The remaining notes are on the crystal's structure and ground state.", "In r²SCAN+rVV10, a gap as narrow as this crystal's is often half the real one, or less."]}, "run_times": {"this_property": ["r²SCAN+rVV10 finite-difference Γ-point phonons with their ground state (12 atoms, 120 k-points): 4.4 min on 16 vCPUs (AMD EPYC).", "r²SCAN DFPT permittivity and Born charges with their ground state (12 atoms, 120 k-points, further k-points of its own for the field's response): 5.6 min on 4 vCPUs (AMD EPYC 9R45).", "r²SCAN+rVV10 single point with band energies, 2 runs (12 atoms, 81 k-points, bands at 56 k-points): 16 to 21 s each on 16 vCPUs (AMD EPYC).", "r²SCAN+rVV10 single point with band energies, 2 runs (12 atoms, 81 k-points, bands at 4 k-points): 21 to 23 s each on 4 vCPUs (AMD EPYC).", "Together these used 1.8 vCPU-hours."]}}